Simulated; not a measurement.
{"formula": "La9Ru2Ir4", "space_group": "P-3c1", "property": "electric field gradients and quadrupole couplings", "method": {"name": "r²SCAN", "program": "dft", "known_error": "These runs use's own PAW data, which differ from the ground state's."}, "notes": ["The gradients are for atoms at rest. Vzz is the tensor's principal value of largest size. A coupling is the size of eQVzz/h, for the isotope's tabulated quadrupole moment Q (Stone, IAEA, INDC(NDS)-0833, 2021). A site's number counts its element's sites in the structure's order.", "Spin–orbit coupling is left out, which can move the gradients at and beside Ir. In our tests it moved some heavy elements' by next to nothing, and Bi's in Bi₂Se₃ by over half."], "caution": "Some of these results are doubtful; see the notes after them.", "structure": {"cell": {"a": 7.243, "c": 19.478}, "sites": [["La", "6f", 0.3261, 0, 0.25], ["La", "12g", -0.0016, 0.3324, 0.5842], ["Ru", "4c", 0, 0, 0.1697], ["Ir", "4d", "1/3", "2/3", 0.334], ["Ir", "4d", "1/3", "2/3", 0.4995]], "relaxed_in": "r²SCAN", "starting_structure": "a calculated one from the Alexandria database"}, "values": {"sites": {"La1": {"Vzz_1e21_V_per_m2": -8.4, "asymmetry": 0.64, "isotope": "139La", "quadrupole_coupling_size_MHz": 41.8, "highest_NQR_line_MHz": 8.57}, "La2": {"Vzz_1e21_V_per_m2": 6.9, "asymmetry": 0.53, "isotope": "139La", "quadrupole_coupling_size_MHz": 34.3, "highest_NQR_line_MHz": 7.15}, "Ru": {"Vzz_1e21_V_per_m2": -6.27, "asymmetry": 0.0, "isotope": "101Ru", "quadrupole_coupling_size_MHz": 69.8, "highest_NQR_line_MHz": 20.9}, "Ir1": {"Vzz_1e21_V_per_m2": -15.6, "asymmetry": 0.0, "Vzz_axis": "along c (towards a neighbouring Ir)", "isotope": "191Ir", "quadrupole_coupling_size_MHz": 309, "highest_NQR_line_MHz": 154}, "Ir2": {"Vzz_1e21_V_per_m2": -15.1, "asymmetry": 0.0, "Vzz_axis": "along c (towards a neighbouring Ir)", "isotope": "191Ir", "quadrupole_coupling_size_MHz": 298, "highest_NQR_line_MHz": 149}}}, "ground_state": {"method": "r²SCAN", "program": "dft", "energy_above_hull_meV_per_atom": 36, "magnetic_order": "none"}, "notes_on_the_results": {"notes": ["By Löwdin's projections in the DFT code, Ir1's d orbitals hold 8.15 electrons, and dxy + dx²−y² − (dxz + dyz)/2 − dz² is +0.04, with z along the axis of Vzz; Ir2's d orbitals hold 8.15 electrons, and dxy + dx²−y² − (dxz + dyz)/2 − dz² is +0.04, with z along the axis of Vzz. These counts move charge from anions to cations, so they compare only between sites with like neighbours, and to about 0.03 electron. A positive imbalance makes Vzz more positive, but uneven p orbitals, which aren't counted, often outweigh it.", "The gradient at Ir1 and Ir2 is less sure than the known error says.", "At La1, La2 and Ru, a coarser mesh of k-points may change the gradient by up to a quarter, or by 0.04 × 10²¹ V/m² where it is small."]}, "run_times": {"this_property": ["r²SCAN single point with electric field gradients (30 atoms, 144 k-points): 2.0 min on 4 vCPUs (Intel Xeon).", "r²SCAN single point with electric field gradients on a coarser k-mesh as a check (30 atoms, 72 k-points): 2.8 min on 4 vCPUs (Intel Xeon).", "r²SCAN single point (30 atoms, 144 k-points): 87 s on 16 vCPUs (Intel Xeon).", "Together these used 42 vCPU-minutes."]}}